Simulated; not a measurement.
{"material": "Fm-3m BaF₂(111) on Fm-3m Pt(111)", "what": "A dielectric film's permittivity, and the inverse capacitance of its ideal interface, calculated in r²SCAN+rVV10", "check_against_measurements": "The interface capacitance from this method failed its check against measurements, so it is only an ideal, abrupt interface's and shouldn't be taken for a real device's. On six measured capacitors it did worse than guessing, being about 60 m²/F too low for two of amorphous Al₂O₃, for which sapphire stood in, and from 7 too low to 9 too high for the others. The permittivities were far better than guessing, but also missed the bars that were set beforehand: the static one through a few crystals with soft modes, and the electronic one narrowly.", "cell": {"method": "Both lattices are from r²SCAN+rVV10 in VASP, and the electrode is strained to fit the film. This is the pair's smallest fit, whose faces needn't be those that would grow. The learned potential PET-MAD, with D3's dispersion, relaxed 32 placings and chose the endings and how the two lie. r²SCAN+rVV10 in our DFT code then relaxed the stack to 0.01 eV/Å, within any symmetry that it nearly had, and with the electrode's last 3 Å held where that potential left it. The DFT runs have no spin. It wasn't searched for unstable modes, and nothing tests whether the two would react.", "film": {"bulk_lattice_lengths_A": [6.155, 6.155, 6.155], "atoms": 54, "thickness_between_outer_atoms_A": 19.6, "plane_at_the_interface_before_relaxing": "3 F"}, "electrode": {"bulk_lattice_lengths_A": [3.935, 3.935, 3.935], "atoms": 35, "thickness_between_outer_atoms_A": 8.9, "plane_at_the_interface_before_relaxing": "7 Pt", "strain_in_the_plane": "+2.4% and +2.4%"}, "shortest_distance_across": "2.20 Å, from the electrode's Pt to the film's F"}, "definitions": "The permittivity is along the film's normal. For a film of thickness t, 1/C per area is t/(ε ε₀) plus this one interface's inverse capacitance, and a capacitor's other interface adds its own. t counts from where the film would begin if all its atoms had the density of its middle, and each Å by which that plane is moved into the film adds 11.29/ε m²/F. A negative value only means that the film acts thinner than t. The added oxide thickness is the same quantity in Å of SiO₂. The electrode's imperfect screening is included. A small part of that, the Fermi level's rise within its bands, was worked out from its levels outside the program. Here t counts from 1.44 Å above the electrode's highest atom. Our DFT code's own output counts t from the input's dielectric_boundary, midway between the two sides, and lacks that small part, so it prints another value.", "with_relaxed_ions": {"method": "r²SCAN+rVV10, on 4×4 k-points with 0.15 eV of Gaussian smearing. A charged sheet over the film draws in 3×10¹² electrons per cm², and the values come from a straight line through the potential's change in the film. The ions relax in its field, at 0 K, with the film free along its normal and in shear but clamped in its plane. Constant forces cancel those that the first relaxation left.", "program": "Our DFT code (PAW, 500 eV)", "known_error": "The permittivity was a median of 4% from measurements at room temperature, on 39 crystals, but four of the five measured above 30 came out 18 to 110% too high. The inverse capacitance failed its check, and in trials on about 40 stacks a thicker film, a tighter relaxation or an electrode's finer k-mesh moved it by up to 0.8 m²/F, but for one that then fell into another structure.", "errors_from_the_lines_bend_and_any_leak_alone": {"permittivity": 0.01, "inverse_capacitance_m2_per_F": 0.03}, "static_permittivity": 7.4, "inverse_interface_capacitance_m2_per_F": -0.6, "added_oxide_thickness_A": -0.2}, "with_frozen_ions": {"method": "r²SCAN+rVV10, on 4×4 k-points with 0.15 eV of Gaussian smearing. A charged sheet over the film draws in 3×10¹² electrons per cm², and the values come from a straight line through the potential's change in the film. The ions are frozen.", "program": "Our DFT code (PAW, 500 eV)", "known_error": "The permittivity was 5% too high on average, against 36 measured crystals. This inverse capacitance wasn't compared with measurements. A k-mesh twice as fine moved it by up to 0.3 m²/F on ten electrodes. VASP repeated it within 0.5 on five of the six stacks that had a value in both codes.", "errors_from_the_lines_bend_and_any_leak_alone": {"permittivity": 0.001, "inverse_capacitance_m2_per_F": 0.02}, "electronic_permittivity": 2.3, "inverse_interface_capacitance_m2_per_F": 0.3, "added_oxide_thickness_A": 0.1}, "bulk_crystal": {"method": "The dielectric response of the film's bulk crystal in r²SCAN+rVV10, along the film's normal, at 0 K and in a fixed cell", "program": "our DFT code", "known_error": "Against measurements, the electronic value was 5% too high on average (41 crystals). The static one was a median of 5% off (43), but up to 60% too high where a mode is soft, and over three times too high in rutile.", "pressure_at_this_lattice_GPa": 0.2, "static_permittivity": 7.33, "electronic_permittivity": 2.3}, "structure": {"about": "As relaxed above. The first 54 atoms are the film's.", "cell_in_the_plane_A": [[0.0, 7.539], [-6.529, -3.769]], "symbols": "F Ba F F Ba F F Ba F F Ba F F Ba F F Ba F F Ba F F Ba F F Ba F F Ba F F Ba F F Ba F F Ba F F Ba F F Ba F F Ba F F Ba F F Ba F Pt Pt Pt Pt Pt Pt Pt Pt Pt Pt Pt Pt Pt Pt Pt Pt Pt Pt Pt Pt Pt Pt Pt Pt Pt Pt Pt Pt Pt Pt Pt Pt Pt Pt Pt", "positions_A": "-4.35 0.00 36.69; -2.17 1.26 35.88; -4.35 2.51 34.97; -2.17 1.26 33.25; -4.35 2.51 32.34; -4.35 0.00 31.44; -4.35 2.51 29.66; -4.35 0.00 28.77; -2.17 1.26 27.88; -4.35 0.00 26.10; -2.17 1.26 25.21; -4.35 2.51 24.32; -2.17 1.26 22.54; -4.35 2.51 21.64; -4.33 -0.01 20.74; -4.40 2.48 19.00; -4.31 -0.02 18.10; -2.17 1.26 17.43; -6.52 3.77 36.69; -4.35 5.03 35.88; 0.01 2.51 34.97; -4.35 -2.51 33.25; 0.01 2.51 32.34; 0.01 0.00 31.44; -6.52 -1.26 29.66; 0.01 0.00 28.77; -4.35 -2.51 27.88; 0.01 0.00 26.10; -4.35 5.03 25.21; -6.52 -1.26 24.32; -4.35 5.03 22.54; 0.01 2.52 21.64; 0.01 0.01 20.74; 0.00 2.57 19.00; -6.52 -3.73 18.10; -4.35 5.03 17.48; -2.17 3.77 36.69; 0.01 5.03 35.88; -2.17 6.28 34.97; -6.52 1.26 33.25; -2.17 -1.26 32.34; -2.17 3.77 31.44; -2.17 6.28 29.66; -2.17 3.77 28.77; -6.52 1.26 27.88; -2.17 3.77 26.10; -6.52 1.26 25.21; -2.17 6.28 24.32; -6.52 1.26 22.53; -2.17 6.28 21.64; -2.18 3.76 20.74; -2.11 6.26 19.00; -2.20 3.75 18.10; -6.52 1.26 17.05; -1.55 5.56 6.00; -5.59 3.95 8.22; -0.30 6.64 10.39; -1.52 5.56 12.57; -1.87 -0.35 14.76; -5.28 2.33 6.00; -2.79 4.49 8.22; -4.05 3.39 10.37; -5.29 2.31 12.57; -5.59 3.98 14.74; -6.21 -0.36 6.00; -3.72 1.79 8.22; -4.97 0.71 10.39; -6.22 -0.34 12.57; -6.52 1.26 14.86; -2.48 2.87 6.00; -6.52 1.26 8.22; -1.24 3.96 10.39; -2.49 2.87 12.53; -2.82 4.48 14.74; -3.41 0.18 6.00; -0.93 2.33 8.22; -2.17 1.26 10.38; -3.41 0.17 12.53; -3.71 1.80 14.76; -4.35 5.03 6.00; -1.86 -0.36 8.22; -3.08 -1.44 10.37; -4.35 5.03 12.49; -4.63 -0.91 14.74; -0.62 0.72 6.00; -4.66 -0.90 8.22; -5.91 -1.95 10.37; -0.61 0.73 12.53; -0.93 2.32 14.76"}, "run_times": ["structure search with the learned potential PET-MAD and D3 (89 atoms): 145 s on 16 vCPUs (AMD EPYC).", "r²SCAN+rVV10 relaxation of the stack in our DFT code (89 atoms): 151 s on 16 vCPUs (AMD EPYC).", "r²SCAN+rVV10 gating of the stack with frozen ions in our DFT code (89 atoms): 294 s on 16 vCPUs (AMD EPYC).", "r²SCAN+rVV10 gating of the stack with relaxed ions in our DFT code (89 atoms): 823 s on 16 vCPUs (AMD EPYC).", "r²SCAN+rVV10 dielectric response of the bulk crystal in our DFT code (3 atoms): 16 s on 16 vCPUs (AMD EPYC)."]}